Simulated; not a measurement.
{"step": "Al(C2H5)2* + TiI4* → Al(C2H5)2I* + TiI3*", "face": "Al₃Ti(110)", "about": "Part of a network of reactions for the thermal atomic layer deposition of Al3Ti on itself. The slab was cut from the crystal at rev-vdW-DF2's lattice (a = 3.833, c = 8.610 Å), and is 8.1 Å thick, with its lowest 57% of atoms held and Al outermost. In rev-vdW-DF2 it had the lowest surface energy of 23 endings of 9 low-index faces that aren't polar, each in its smallest cell, at chemical potentials midway between those of the film's equilibria with its two neighbouring solids. In rev-vdW-DF2's tests of this slab with Cl, CO and an adatom, a finer k-mesh than the energies' moved an energy of adsorption by up to 0.03 eV (1.9%), a wider cell (where the site was the same) by 0.007 eV (0.5%), and more held layers by 0.07 eV (4.5%), where the percentages are of those energies' mean size.", "method": "Plane-wave PAW DFT in our DFT code. rev-vdW-DF2 made the structures and vibrations, from starts that learned potentials proposed, and r²SCAN+rVV10, optB88-vdW and RPBE are single points on those structures. optB88-vdW is close kin to rev-vdW-DF2, so their agreement shows little, and RPBE has no dispersion, so it binds large fragments too weakly. A star marks what is adsorbed. Each fragment is alone in its cell on a clean face, where a film that grows is crowded and rough. Energies are electronic, with no zero-point energy unless they say so. The slab is Al88Ti24, with its lowest 64 atoms held, in a cell of 1.87 nm² by 27.5 Å, with a dipole correction. Its k-mesh is 2×2 shifted for structures and 2×2 shifted for energies, which are extrapolated from a Gaussian smearing of 0.2 eV. Each energy had a search for lower electronic states. rev-vdW-DF2's also tested for a magnet, and the other methods have spin only where it found one. Wavenumbers are with the slab held still, so by the reduced mass the stretch of a bond to one of its atoms is too low, by up to about half where that atom is much the lighter. Reactants and products are each at their lowest found, and apart, from runs that aren't among those timed here. For a metal complex that any cycle doses, a whole silane, H2, O2, O3 and N2O, that is only among the forms in which it lands from the gas. Atoms count as bonded within 1.22 times the sum of their covalent radii plus 0.1 Å, and hollows of different stacking aren't told apart.", "search": "The learned potential PET-MAD began 18 scans and 40 guesses with the bonds half made, and refined the lowest, which it also tried at 24 other places. Another learned potential climbed from 32 copies of the lowest tops. DFT tried 4 of the lowest paths, and a lower one may exist. Moves between sites and conformers are taken to be faster than the step. One calculator jumped between all these structures, which is the likely cause of any warning on its trajectory's energy.", "known_errors": ["Against 15 barriers of small molecules on Ru, Rh, Ir and NiAl, derived from measurements (three are those of functionals that match molecular beams, one of them RPBE), the mean absolute error was 0.41 eV (46% of the mean size) in rev-vdW-DF2, 0.50 (55%) in r²SCAN+rVV10, 0.35 (39%) in optB88-vdW and 0.16 (18%) in RPBE. On average rev-vdW-DF2 put the 7 from the gas 0.56 eV (77%) too low, the 5 splittings on the surface 0.29 eV (31%) too low and the 3 recombinations 0.28 eV (22%) too high. In rev-vdW-DF2, 29 differences between them of over 0.2 eV (0.87 on average) were 58% off, and 86% had the right sign. So rev-vdW-DF2 missed our pass mark (0.2 eV and 25%, with differences under 50% off and 85% right in sign). RPBE met it. Trends between faces are barely tested. No measured case had a halogen, a precursor or a large ligand, or was on Mo or a silicide.", "In all 26 whole reactions that were checked against tabulated enthalpies (of metal halides, carbonyls and RuO₄), all four methods put the way from the gaseous precursor to the film too far uphill, by a mean 1.6 to 1.9 eV a molecule (47% to 57% of the mean size). Their spread doesn't show this error, and how it's shared among the steps is unknown.", "A random 162 steps were searched again on PET-MAD alone, about three times as hard and from another seed. In rev-vdW-DF2 its top was over 0.1 eV lower (about 14% of a typical barrier) in 24, and that much higher in 11. Only 10 of the lower ones were converged saddles that lead to the products, and those were at most 0.5 eV lower.", "As a test of the program alone, VASP made r²SCAN+rVV10 single points on the same structures for 1099 steps of smaller fragments without spin. Its barriers differed from our DFT code's by a mean 0.004 eV (0.6% of their mean size), and by at most 0.03."], "outcome": "The top is a saddle that was converged on DFT's forces, with a negative curvature along its mode. DFT relaxations from its two sides gave the structures before and after it. Those could stop at 0.05 eV/Å, so either may be a shelf and no true minimum. It's the highest point of a path of several stages, not all of which DFT followed.", "top_above_the_reactants_eV": {"rev-vdW-DF2": 0.21, "r²SCAN+rVV10": 0.2, "optB88-vdW": 0.19, "RPBE": 0.44, "range": "0.25 eV, 96% of their mean size (0.02 eV without RPBE)"}, "reaction_energy_eV": {"rev-vdW-DF2": 0.03, "r²SCAN+rVV10": 0.1, "optB88-vdW": 0.04, "RPBE": 0.03, "range": "0.07 eV, of values near zero (0.07 eV without RPBE)", "signs": "too near zero to tell"}, "rates": {"about": "By transition-state theory, at kT/h over the highest in free energy of the top and the two sides, with no tunnelling, diffusion or count of equivalent paths. Where two fragments meet, a constant is per site, and is to be multiplied by both coverages. The adsorbate's atoms vibrate harmonically on a rigid slab, with imaginary modes and those under 50 cm⁻¹ raised to that, which understates the entropy of what is loosely bound.", "°C": [200, 300, 400], "forward": {"rev-vdW-DF2_zero_point_change_to_the_top_eV": -0.01, "rev-vdW-DF2_prefactor_over_the_top_at_300_°C_per_s": "9.0e+11", "log10_rate_constant_per_s": {"rev-vdW-DF2": [9.8, 10.2, 10.4], "r²SCAN+rVV10": [9.9, 10.2, 10.5], "optB88-vdW": [10.0, 10.3, 10.6], "RPBE": [7.4, 8.2, 8.7], "range": [2.6, 2.1, 1.9], "range_without_RPBE": [0.2, 0.1, 0.2]}}, "backward": {"rev-vdW-DF2_zero_point_change_to_the_top_eV": -0.01, "rev-vdW-DF2_prefactor_over_the_top_at_300_°C_per_s": "7.6e+11", "log10_rate_constant_per_s": {"rev-vdW-DF2": [10.0, 10.4, 10.6], "r²SCAN+rVV10": [10.9, 11.0, 11.2], "optB88-vdW": [10.3, 10.6, 10.8], "RPBE": [7.6, 8.3, 8.9], "range": [3.3, 2.7, 2.3], "range_without_RPBE": [0.9, 0.6, 0.6]}}}, "in_rev-vdW-DF2": {"apart": {"Al(C2H5)2*": "Al to 4 Al and 1 Ti", "TiI4*": "Ti to 4 Al and 1 Ti; I to 1 Al (×4)", "Al(C2H5)2I*": "Al to 4 Al and 1 Ti; I to 1 Al", "TiI3*": "Ti to 4 Al and 1 Ti; I to 1 Al (×2); I to 2 Al"}, "along_the_path": {"before": {"eV_against_the_top_on_the_structures_mesh": -0.19, "parting_Ti16–I18_Å": 2.86, "forming_Al1–I18_Å": 3.25, "bonded": "Al to 4 Al and 1 Ti; Ti to 4 Al and 1 Ti; I to 1 Al (×3); I to 2 Al"}, "top": {"eV_against_the_top_on_the_structures_mesh": 0.0, "parting_Ti16–I18_Å": 3.96, "forming_Al1–I18_Å": 2.94, "bonded": "Al to 3 Al and 1 Ti; Ti to 4 Al and 1 Ti; I to 1 Al (×2); I to 2 Al (×2)"}, "after": {"eV_against_the_top_on_the_structures_mesh": -0.09, "parting_Ti16–I18_Å": 5.2, "forming_Al1–I18_Å": 2.87, "bonded": "Al to 2 Al and 1 Ti; Ti to 4 Al and 1 Ti; I to 1 Al (×4)"}}, "at_the_top": {"bonds_to_the_slab_Å": {"Al1–Al(s)": [2.93, 3.06, 3.13], "Al1–Ti(s)": [3.0], "Ti16–Ti(s)": [2.72], "Ti16–Al(s)": [2.8, 2.97, 2.98, 3.15], "I17–Al(s)": [2.79], "I18–Al(s)": [2.83, 3.18], "I19–Al(s)": [2.79], "I20–Al(s)": [2.89, 3.06]}, "own_bonds_Å": {"Al1–C2": 2.01, "C2–C5": 1.54, "Al1–C9": 2.03, "C9–C12": 1.54, "Ti16–I17": 2.76, "Al1–I18": 2.94, "Ti16–I19": 2.8, "Ti16–I20": 2.9}, "bader_charge_e": -1.39, "bader_charges_e": {"Al1": 1.56, "C2": -0.65, "C5": 0.02, "C9": -0.64, "C12": 0.03, "Ti16": 1.03, "I17": -0.61, "I18": -0.67, "I19": -0.62, "I20": -0.6}, "work_function_eV": {"clean": 4.31, "with_it": 4.51}, "d_band_centre_of_the_bonded_atoms_when_clean_eV": 1.23, "moment_of_the_cell_μB": 0.89, "largest_move_of_a_slab_atom_Å": 0.12, "wavenumbers_cm-1": "14i 23 28 33 49 55 60 63 72 76 82 83 85 94 95 102 104 123 128 138 145 150 184 195 212 230 262 290 486 547 587 610 880 896 921 929 967 973 1145 1147 1198 1215 1353 1363 1371 1389 1426 1440 1444 1448 2842 2873 2904 2906 2922 2935 2942 2973 2988 2996", "structure_Å": "Al1 0.00 0.00 1.74; C2 -0.88 1.45 2.83; H3 -1.71 1.94 2.30; H4 -1.35 0.93 3.69; C5 0.12 2.49 3.36; H6 -0.38 3.28 3.95; H7 0.89 2.03 4.00; H8 0.67 3.01 2.55; C9 1.70 -0.59 2.68; H10 2.19 -1.42 2.13; H11 2.41 0.27 2.61; C12 1.53 -0.96 4.16; H13 0.97 -0.20 4.72; H14 2.51 -1.09 4.66; H15 0.98 -1.91 4.26; Ti16 -5.32 -1.69 1.47; I17 -5.07 -4.08 2.83; I18 -1.59 -2.30 2.66; I19 -4.72 0.66 2.86; I20 -8.00 -1.42 2.55; Ti(s) -0.25 -0.06 -1.24; Al(s) 2.17 0.81 -0.05; Al(s) 0.01 2.49 -0.04; Al(s) -0.49 -2.60 0.08; Ti(s) -5.05 -1.73 -1.23; Al(s) -7.50 -2.62 -0.02; Al(s) -2.65 -0.89 0.01; Al(s) -4.77 0.88 0.09; Al(s) -5.31 -4.31 0.06; Al(s) -9.58 -0.86 -0.01"}}, "notes": ["Whatever has over nine atoms other than H is in a wider cell than the rest. Each energy is taken against its own cell's clean slab."], "doubts": ["Some of these results are doubtful; see the notes after them."], "notes_on_the_results": {"doubts": ["TiI4* has a moment in r²SCAN+rVV10 that differs from rev-vdW-DF2's by over 2 μB, so that energy may include the slab's own magnetism.", "The top has a moment in r²SCAN+rVV10 that differs from rev-vdW-DF2's by over 2 μB, so that energy may include the slab's own magnetism."]}, "run_times": ["a search for a fragment's poses with the learned potential PET-MAD (127 atoms): 1,455 s on 16 vCPUs (Intel Xeon).", "a search for a step's saddles with the learned potential PET-MAD (132 atoms): 2,693 s on 16 vCPUs (AMD EPYC).", "rev-vdW-DF2 search for a saddle and its ends in our DFT code, with the learned potential PET-MAD choosing the steps, 2 runs (132 atoms): 1,219 to 4,846 s each on 16 vCPUs (AMD EPYC).", "rev-vdW-DF2 relaxation of a slab in our DFT code (112 atoms): 39 s on 16 vCPUs (AMD EPYC).", "rev-vdW-DF2 single point on a slab in our DFT code, with a search for lower electronic states, 3 runs (112 to 132 atoms): 21 to 786 s each on 16 vCPUs (AMD EPYC, Intel Xeon).", "r²SCAN+rVV10 single point on a slab in our DFT code, with a search for lower electronic states, 2 runs (112 to 132 atoms): 121 to 490 s each on 16 vCPUs (AMD EPYC).", "optB88-vdW single point on a slab in our DFT code, with a search for lower electronic states, 2 runs (112 to 132 atoms): 41 to 471 s each on 16 vCPUs (AMD EPYC, Intel Xeon).", "RPBE single point on a slab in our DFT code, with a search for lower electronic states, 2 runs (112 to 132 atoms): 27 to 458 s each on 16 vCPUs (AMD EPYC, Intel Xeon).", "searches for saddles and their ends with a learned potential, and not DFT (132 atoms): 32 s on one shared H100.", "rev-vdW-DF2 force constants of an adsorbate by finite differences in our DFT code, 4 runs (132 atoms): 1,063 to 2,163 s each on 16 vCPUs (AMD EPYC, Intel Xeon)."]}